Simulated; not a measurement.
{"formula": "Cu2ZnMnS4", "space_group": "I-42m", "property": "phonon spectrum", "method": {"name": "harmonic phonons by finite displacements in r²SCAN", "program": "The DFT code for the forces and phonopy 4.13 for the interpolation, with our own scripts for the force constants and sums", "known_error": "In our tests on crystals that r²SCAN makes magnetic metals, the highest optical frequency at Γ, without any longitudinal shift, was typically 4% from the measured one and at worst 19% (12 crystals), but it gave a stable ferromagnet (hcp Co) a large imaginary mode in two programs."}, "notes": ["The force constants are from frozen waves at 4 distinct wavevectors, on a superlattice that is at least 10 Å across.", "The electrons are smeared by 0.15 eV, which weakens any anomaly that comes from the Fermi surface.", "The sums over the modes are given whether or not the crystal survives to each temperature, and leave out anharmonicity, thermal expansion, the electrons' part and the spins' part.", "The forces are those of its calculated ferrimagnetic order at 0 K.", "The k-points can move a metal's low modes far: in our tests a denser mesh raised one by half in one metal, and made a large imaginary one real in another.", "An instability that the Fermi surface causes between the calculated wavevectors could be missed, as could a weak one to a uniform strain.", "The Debye temperature is that of a Debye spectrum with the same mean frequency, and can lie far from the usual one, which rests on the sound waves.", "The dispersion's lines are in the reciprocal axes of the conventional cell, and run from Γ up to the wave that doubles the primitive cell. A point with * is interpolated, which is least sure for the lowest branches, and can make a real mode imaginary.", "Wavevectors q are in the reciprocal axes of the conventional cell.", "The remaining notes are on the crystal's structure and ground state.", "Without a U, r²SCAN can turn an insulating sulfide or selenide with moments into a metal, as r²SCAN did GaV₄S₈ in our tests, though most such metals had no gap in HSE06 either.", "r²SCAN can give a metal moments that are too large, or that the real one lacks, and can choose the wrong order."], "caution": "The crystal's structure or ground state is in some doubt; see the notes after the results.", "structure": {"cell": {"a": 5.303, "c": 10.574}, "sites": [["Cu", "4d", 0, 0.5, 0.25], ["Zn", "2a", 0, 0, 0], ["Mn", "2b", 0, 0, 0.5], ["S", "8i", 0.2482, 0.2482, 0.3712]], "relaxed_in": "r²SCAN", "starting_structure": "a calculated one from the Alexandria database"}, "values": {"has_imaginary_modes": false, "highest_frequency_cm-1": 353, "optical_frequencies_at_gamma_cm-1": [88, 88, 88, 103, 103, 103, 185, 185, 186, 270, 270, 275, 281, 289, 296, 296, 297, 301, 329, 329, 343], "frequencies_at_zone_boundary_cm-1": {"q = (1/2, 0, 1/2)": [57, 73, 77, 78, 91, 92, 105, 110, 142, 152, 177, 178, 244, 272, 274, 281, 282, 286, 288, 301, 302, 334, 341, 342], "q = (1/2, 1/2, 0)": [61, 65, 67, 69, 70, 76, 96, 103, 162, 168, 174, 176, 263, 274, 278, 282, 283, 285, 297, 306, 309, 322, 330, 352], "q = (0, 0, 1)": [70, 70, 72, 72, 82, 93, 95, 95, 128, 145, 193, 193, 256, 273, 273, 286, 286, 286, 288, 292, 301, 326, 326, 348]}, "dispersion_cm-1": {"(ζ, 0, 0)": {"ζ = 0": [0, 0, 0, 88, 88, 89, 103, 103, 103, 185, 185, 186, 270, 270, 275, 281, 289, 296, 296, 297, 301, 329, 329, 343], "ζ = 1/4*": [36, 43, 70, 84, 88, 93, 93, 104, 112, 179, 180, 183, 256, 269, 278, 279, 285, 288, 296, 296, 308, 333, 335, 342], "ζ = 1/2*": [64, 70, 71, 75, 97, 97, 100, 109, 136, 162, 167, 183, 245, 273, 274, 279, 280, 286, 293, 297, 305, 332, 341, 342], "ζ = 3/4*": [65, 68, 79, 81, 82, 93, 97, 99, 140, 153, 180, 189, 249, 275, 275, 281, 285, 286, 289, 292, 299, 327, 336, 346], "ζ = 1": [70, 70, 72, 72, 82, 93, 95, 95, 128, 145, 193, 193, 256, 273, 273, 286, 286, 286, 288, 292, 301, 326, 326, 348]}, "(ζ, ζ, 0)": {"ζ = 0": [0, 0, 0, 88, 88, 89, 103, 103, 103, 185, 185, 186, 270, 270, 275, 281, 289, 296, 296, 297, 301, 329, 329, 343], "ζ = 1/8*": [20, 28, 55, 85, 87, 92, 95, 102, 110, 182, 183, 184, 261, 269, 278, 282, 287, 292, 292, 300, 304, 329, 334, 342], "ζ = 1/4*": [38, 56, 79, 83, 85, 95, 96, 102, 115, 174, 179, 181, 254, 270, 277, 283, 286, 287, 293, 301, 307, 329, 338, 343], "ζ = 3/8*": [53, 70, 72, 78, 79, 81, 85, 107, 143, 172, 176, 177, 257, 271, 280, 281, 282, 286, 297, 302, 308, 329, 330, 349], "ζ = 1/2": [61, 65, 67, 69, 70, 76, 96, 103, 162, 168, 174, 176, 263, 274, 278, 282, 283, 285, 297, 306, 309, 322, 330, 352]}, "(0, 0, ζ)": {"ζ = 0": [0, 0, 0, 88, 88, 89, 103, 103, 103, 185, 185, 186, 270, 270, 275, 281, 289, 296, 296, 297, 301, 329, 329, 343], "ζ = 1/4*": [21, 21, 36, 88, 88, 88, 101, 101, 102, 183, 187, 187, 270, 270, 271, 284, 289, 295, 295, 295, 301, 328, 328, 344], "ζ = 1/2*": [41, 41, 72, 85, 86, 86, 98, 98, 99, 175, 190, 190, 265, 271, 271, 288, 288, 290, 291, 291, 301, 327, 327, 346], "ζ = 3/4*": [58, 58, 80, 80, 83, 94, 96, 96, 107, 161, 192, 192, 259, 272, 272, 287, 287, 287, 288, 291, 301, 326, 326, 348], "ζ = 1": [70, 70, 72, 72, 82, 93, 95, 95, 128, 145, 193, 193, 256, 273, 273, 286, 286, 286, 288, 292, 301, 326, 326, 348]}}, "density_of_states": {"bin_width_cm-1": 20, "percent_of_modes": [0, 1, 3, 11, 14, 5, 1, 2, 9, 3, 0, 0, 3, 10, 18, 5, 7, 5]}, "mean_frequency_cm-1": 203, "mean_frequency_by_element_cm-1": {"Cu": 136, "Zn": 141, "Mn": 188, "S": 255}, "debye_temperature_of_the_mean_frequency_K": 388, "widest_gap_cm-1": 51, "branch_groups": [{"branches": 12, "range_cm-1": [0, 193], "kinetic_energy_percent": {"Cu": 42, "Zn": 20, "S": 20, "Mn": 17}}, {"branches": 9, "range_cm-1": [244, 311], "kinetic_energy_percent": {"S": 83, "Cu": 10}}, {"branches": 3, "range_cm-1": [322, 353], "kinetic_energy_percent": {"S": 70, "Mn": 29}}], "zero_point_energy_meV_per_atom": 37.7, "vibrational_free_energy_meV_per_atom": {"50 K": 37, "100 K": 34, "200 K": 16, "298 K": -11, "600 K": -136, "1000 K": -361}, "vibrational_entropy_J_per_K_mol_atoms": {"50 K": 3.6, "100 K": 10.3, "200 K": 22.2, "298 K": 30.8, "600 K": 47.4, "1000 K": 60.0}, "isochoric_heat_capacity_J_per_K_mol_atoms": {"50 K": 6.5, "100 K": 13.4, "200 K": 20.4, "298 K": 22.7, "600 K": 24.3, "1000 K": 24.7}, "isochoric_specific_heat_at_298_K_J_per_g_K": 0.483, "mean_on_site_force_constant_N_per_m": {"Cu": 90, "Zn": 101, "Mn": 150, "S": 136}, "rms_displacement_along_one_axis_at_298_K_Å": {"Cu": 0.12, "Zn": 0.118, "Mn": 0.107, "S": 0.107}, "rms_displacement_along_one_axis_at_0_K_Å": {"Cu": 0.051, "Zn": 0.05, "Mn": 0.048, "S": 0.053}, "rms_displacement_by_axis_at_298_K_Å": {"Cu": {"c": 0.124, "perpendicular to c": 0.118}, "Zn": {"c": 0.119, "perpendicular to c": 0.118}, "Mn": {"c": 0.108, "perpendicular to c": 0.107}, "S": {"c": 0.106, "perpendicular to c": 0.107}}}, "ground_state": {"method": "r²SCAN", "program": "dft", "energy_above_hull_meV_per_atom": 33, "magnetic_order": "ferrimagnetic"}, "notes_on_the_results": {"notes": ["The zone's boundary is listed only where a wave doubles the cell. The softest mode there has 42% of its kinetic energy on Cu, 31% on Zn and 27% on S. Zn moves furthest.", "The remaining notes are on the crystal's structure and ground state.", "The Mn ions lie on a symmetry axis and, by a rough count from the net moment, may have their d level partly filled. Uniform strains that split it led to no clearly lower state, but no run started from a Jahn–Teller distortion that alternates from ion to ion. So r²SCAN could have missed a gap that needs such a distortion, or an order of the orbitals or charges."]}, "run_times": {"this_property": ["r²SCAN single point (8 atoms, 600 k-points, spin-polarised): 32 s on 4 vCPUs (AMD EPYC).", "r²SCAN single point, 34 runs (spin-polarised): from 33 s (8 atoms, 600 k-points) to 81 s (16 atoms, 300 k-points) on 16 vCPUs, summing to 34 min.", "phonopy, phonon spectrum and thermal properties from given force constants (8 atoms): 1 s on 4 vCPUs (AMD EPYC).", "phonopy, phonon density of states from given force constants (8 atoms): 1 s on 4 vCPUs (AMD EPYC).", "phonopy, phonon dispersion from given force constants (8 atoms): 1 s on 4 vCPUs (AMD EPYC).", "Together these used 9.1 vCPU-hours."]}}